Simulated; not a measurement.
{"step": "AlH(iPr-amd)* → Al(iPr-amd)* + H*", "abbreviations": {"iPr-amd": "N,N'-diisopropylacetamidinate, C8H17N2"}, "face": "NiAl(110)", "about": "Part of a network of reactions for the thermal atomic layer deposition of NiAl on itself. The slab was cut from the crystal at rev-vdW-DF2's lattice (a = 2.881 Å), and is 6.2 Å thick, with its lowest 50% of atoms held and Al and Ni outermost. In rev-vdW-DF2 it had the lowest surface energy of 8 endings of 5 low-index faces that aren't polar, each in its smallest cell, at chemical potentials midway between those of the film's equilibria with its two neighbouring solids. In rev-vdW-DF2's tests of this slab with Cl, CO and an adatom, a finer k-mesh than the energies' moved an energy of adsorption by up to 0.02 eV (1.2%), a wider cell (where the site was the same) by 0.01 eV (1.1%), and more held layers by 0.04 eV (2.9%), where the percentages are of those energies' mean size.", "method": "Plane-wave PAW DFT in our DFT code. rev-vdW-DF2 made the structures and vibrations, from starts that learned potentials proposed, and r²SCAN+rVV10, optB88-vdW and RPBE are single points on those structures. optB88-vdW is close kin to rev-vdW-DF2, so their agreement shows little, and RPBE has no dispersion, so it binds large fragments too weakly. A star marks what is adsorbed. Each fragment is alone in its cell on a clean face, where a film that grows is crowded and rough. Energies are electronic, with no zero-point energy unless they say so. The slab is Al56Ni56, with its lowest 56 atoms held, in a cell of 1.64 nm² by 25 Å, with a dipole correction. Its k-mesh is 2×2 shifted for structures and 3×3 for energies, which are extrapolated from a Gaussian smearing of 0.2 eV. Each energy had a search for lower electronic states. rev-vdW-DF2's also tested for a magnet, and the other methods have spin only where it found one. Wavenumbers are with the slab held still, so by the reduced mass the stretch of a bond to one of its atoms is too low, by up to about half where that atom is much the lighter. Reactants and products are each at their lowest found, and apart, from runs that aren't among those timed here. Atoms count as bonded within 1.22 times the sum of their covalent radii plus 0.1 Å, and hollows of different stacking aren't told apart.", "search": "The learned potential PET-MAD began 18 scans and 40 guesses with the bonds half made, and refined the lowest, which it also tried at 24 other places. Another learned potential climbed from 32 copies of the lowest tops. DFT tried 4 of the lowest paths, and a lower one may exist. Moves between sites and conformers are taken to be faster than the step. One calculator jumped between all these structures, which is the likely cause of any warning on its trajectory's energy.", "known_errors": ["Against 15 barriers of small molecules on Ru, Rh, Ir and NiAl, derived from measurements (three are those of functionals that match molecular beams, one of them RPBE), the mean absolute error was 0.41 eV (46% of the mean size) in rev-vdW-DF2, 0.50 (55%) in r²SCAN+rVV10, 0.35 (39%) in optB88-vdW and 0.16 (18%) in RPBE. On average rev-vdW-DF2 put the 7 from the gas 0.56 eV (77%) too low, the 5 splittings on the surface 0.29 eV (31%) too low and the 3 recombinations 0.28 eV (22%) too high. In rev-vdW-DF2, 29 differences between them of over 0.2 eV (0.87 on average) were 58% off, and 86% had the right sign. So rev-vdW-DF2 missed our pass mark (0.2 eV and 25%, with differences under 50% off and 85% right in sign). RPBE met it. Trends between faces are barely tested. No measured case had a halogen, a precursor or a large ligand, or was on Mo or a silicide.", "In all 26 whole reactions that were checked against tabulated enthalpies (of metal halides, carbonyls and RuO₄), all four methods put the way from the gaseous precursor to the film too far uphill, by a mean 1.6 to 1.9 eV a molecule (47% to 57% of the mean size). Their spread doesn't show this error, and how it's shared among the steps is unknown.", "A random 162 steps were searched again on PET-MAD alone, about three times as hard and from another seed. In rev-vdW-DF2 its top was over 0.1 eV lower (about 14% of a typical barrier) in 24, and that much higher in 11. Only 10 of the lower ones were converged saddles that lead to the products, and those were at most 0.5 eV lower.", "As a test of the program alone, VASP made r²SCAN+rVV10 single points on the same structures for 1099 steps of smaller fragments without spin. Its barriers differed from our DFT code's by a mean 0.004 eV (0.6% of their mean size), and by at most 0.03."], "outcome": "The top is a saddle that was converged on DFT's forces, with a negative curvature along its mode. DFT relaxations from its two sides gave the structures before and after it. Those could stop at 0.05 eV/Å, so either may be a shelf and no true minimum.", "top_above_the_reactants_eV": {"rev-vdW-DF2": 0.11, "r²SCAN+rVV10": 0.1, "optB88-vdW": 0.12, "RPBE": 0.11, "range": "0.02 eV, 18% of their mean size (0.02 eV without RPBE)"}, "reaction_energy_eV": {"rev-vdW-DF2": -0.09, "r²SCAN+rVV10": -0.13, "optB88-vdW": -0.05, "RPBE": -0.09, "range": "0.08 eV, of values near zero (0.08 eV without RPBE)", "signs": "agree"}, "rates": {"about": "By transition-state theory, at kT/h over the highest in free energy of the top and the two sides, with no tunnelling, diffusion or count of equivalent paths. Where two fragments meet, a constant is per site, and is to be multiplied by both coverages. The adsorbate's atoms vibrate harmonically on a rigid slab, with imaginary modes and those under 50 cm⁻¹ raised to that, which understates the entropy of what is loosely bound.", "°C": [200, 300, 400], "forward": {"rev-vdW-DF2_zero_point_change_to_the_top_eV": -0.05, "rev-vdW-DF2_prefactor_over_the_top_at_300_°C_per_s": "7.1e+12", "log10_rate_constant_per_s": {"rev-vdW-DF2": [12.1, 12.3, 12.4], "r²SCAN+rVV10": [12.2, 12.4, 12.5], "optB88-vdW": [12.0, 12.2, 12.3], "RPBE": [12.1, 12.3, 12.4], "range": [0.2, 0.2, 0.2], "range_without_RPBE": [0.2, 0.2, 0.2]}}, "backward": {"rev-vdW-DF2_zero_point_change_to_the_top_eV": -0.03, "rev-vdW-DF2_prefactor_over_the_top_at_300_°C_per_s": "6.7e+12", "log10_rate_constant_per_s": {"rev-vdW-DF2": [11.0, 11.4, 11.6], "r²SCAN+rVV10": [10.6, 11.1, 11.4], "optB88-vdW": [11.2, 11.5, 11.8], "RPBE": [10.9, 11.3, 11.6], "range": [0.6, 0.4, 0.4], "range_without_RPBE": [0.6, 0.4, 0.4]}}}, "in_rev-vdW-DF2": {"apart": {"AlH(iPr-amd)*": "Al to 2 Al and 2 Ni; H to 1 Ni", "Al(iPr-amd)*": "Al to 2 Al and 2 Ni", "H*": "H to 1 Al and 2 Ni"}, "along_the_path": {"before": {"eV_against_the_top_on_the_structures_mesh": -0.1, "parting_Al1–H29_Å": 1.88, "bonded": "Al to 2 Al and 2 Ni; H to 1 Ni"}, "top": {"eV_against_the_top_on_the_structures_mesh": 0.0, "parting_Al1–H29_Å": 2.57, "bonded": "Al to 2 Al and 2 Ni; H to 1 Al and 1 Ni"}, "after": {"eV_against_the_top_on_the_structures_mesh": -0.12, "parting_Al1–H29_Å": 3.19, "bonded": "Al to 2 Al and 2 Ni; H to 1 Al and 2 Ni"}}, "at_the_top": {"bonds_to_the_slab_Å": {"Al1–Ni(s)": [2.37, 2.42], "Al1–Al(s)": [2.86, 2.91], "H29–Ni(s)": [1.55], "H29–Al(s)": [2.0]}, "own_bonds_Å": {"Al1–C6": 2.35, "C2–C6": 1.5, "Al1–N7": 1.93, "C6–N7": 1.34, "N7–C8": 1.46, "C8–C10": 1.53, "C8–C14": 1.53, "Al1–N18": 1.92, "C6–N18": 1.34, "N18–C19": 1.46, "C19–C21": 1.53, "C19–C25": 1.53}, "bader_charge_e": 0.61, "bader_charges_e": {"Al1": 1.9, "C2": 0.02, "C6": 0.97, "N7": -1.37, "C8": 0.39, "C10": 0.02, "C14": 0.02, "N18": -1.38, "C19": 0.37, "C21": 0.02, "C25": 0.02}, "work_function_eV": {"clean": 4.87, "with_it": 3.74}, "d_band_centre_of_the_bonded_atoms_when_clean_eV": -1.54, "largest_move_of_a_slab_atom_Å": 0.19, "wavenumbers_cm-1": "259i 28 35 42 54 69 75 83 93 103 113 158 180 199 216 233 238 240 267 277 289 376 405 414 430 465 477 502 536 566 667 787 822 865 899 901 911 921 923 1004 1010 1074 1107 1118 1121 1149 1159 1238 1296 1310 1337 1344 1347 1349 1355 1368 1369 1410 1424 1427 1430 1433 1442 1442 1444 1450 1451 1457 1495 1581 2858 2917 2923 2929 2938 2942 2957 2987 2996 3004 3005 3009 3009 3010 3010 3010 3092", "structure_Å": "Al1 0.00 0.00 1.86; C2 0.15 -0.39 5.69; H3 0.64 -1.31 6.00; H4 0.69 0.47 6.13; H5 -0.87 -0.38 6.09; C6 0.12 -0.25 4.19; N7 -0.40 0.82 3.56; C8 -1.07 1.94 4.21; H9 -0.87 1.87 5.30; C10 -0.50 3.26 3.71; H11 -0.71 3.40 2.63; H12 0.59 3.31 3.85; H13 -0.96 4.11 4.24; C14 -2.58 1.86 3.99; H15 -3.10 2.69 4.51; H16 -2.82 1.94 2.91; H17 -2.99 0.91 4.36; N18 0.59 -1.13 3.30; C19 1.22 -2.43 3.51; H20 1.40 -2.81 2.48; C21 2.61 -2.32 4.16; H22 3.23 -1.60 3.60; H23 2.56 -1.99 5.21; H24 3.11 -3.30 4.13; C25 0.31 -3.45 4.18; H26 0.12 -3.22 5.25; H27 0.76 -4.45 4.13; H28 -0.66 -3.49 3.67; H29 1.61 1.88 1.16; Al(s) 1.29 -1.63 -0.11; Al(s) -1.19 1.79 -0.10; Ni(s) -1.09 -0.71 -0.12; Ni(s) 1.23 0.92 -0.01; Al(s) 1.21 3.44 -0.03"}}, "notes": ["Whatever has over nine atoms other than H is in a wider cell than the rest. Each energy is taken against its own cell's clean slab."], "run_times": ["a search for a fragment's poses with the learned potential PET-MAD (141 atoms): 1,159 s on 16 vCPUs (AMD EPYC).", "a search for a step's saddles with the learned potential PET-MAD (141 atoms): 782 s on 16 vCPUs (Intel Xeon).", "rev-vdW-DF2 search for a saddle and its ends in our DFT code, with the learned potential PET-MAD choosing the steps, 2 runs (141 atoms): 532 to 2,836 s each on 16 vCPUs (AMD EPYC, Intel Xeon).", "rev-vdW-DF2 relaxation of a slab in our DFT code (112 atoms): 39 s on 16 vCPUs (AMD EPYC).", "rev-vdW-DF2 single point on a slab in our DFT code, with a search for lower electronic states, 3 runs (112 to 141 atoms): 30 to 744 s each on 16 vCPUs (AMD EPYC, Intel Xeon).", "r²SCAN+rVV10 single point on a slab in our DFT code, with a search for lower electronic states, 2 runs (112 to 141 atoms): 181 to 282 s each on 16 vCPUs (AMD EPYC).", "optB88-vdW single point on a slab in our DFT code, with a search for lower electronic states, 2 runs (112 to 141 atoms): 49 to 114 s each on 16 vCPUs (AMD EPYC).", "RPBE single point on a slab in our DFT code, with a search for lower electronic states, 2 runs (112 to 141 atoms): 39 to 186 s each on 16 vCPUs (AMD EPYC, Intel Xeon).", "searches for saddles and their ends with a learned potential, and not DFT (141 atoms): 22 s on one shared H100.", "rev-vdW-DF2 force constants of an adsorbate by finite differences in our DFT code, 5 runs (141 atoms): 880 to 1,763 s each on 16 vCPUs (AMD EPYC, Intel Xeon)."]}